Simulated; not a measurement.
{"formula": "Y2WO6", "space_group": "P2/c", "property": "electric field gradients and quadrupole couplings", "method": {"name": "r²SCAN", "program": "dft", "known_error": "In our tests on 74 crystals, 83 quadrupole couplings of various elements lay typically 10% from the measured ones, and within 25% four times in five, though small ones can be far off."}, "notes": ["The gradients are for atoms at rest. Vzz is the tensor's principal value of largest size. A coupling is the size of eQVzz/h, for the isotope's tabulated quadrupole moment Q (Stone, IAEA, INDC(NDS)-0833, 2021). A site's number counts its element's sites in the structure's order.", "Spin–orbit coupling is left out, which can move the gradients at and beside W. In our tests it moved some heavy elements' by next to nothing, and Bi's in Bi₂Se₃ by over half.", "We haven't compared a gradient at W with measurement, so the known error doesn't cover it.", "The remaining notes are on the crystal's structure and ground state.", "In a wide-gap oxide of Ti, V, Nb, Ta, Mo or W, the gap in r²SCAN is typically 0 to 15% below the measured edge of absorption, by our tests."], "caution": "Some of these results are doubtful; see the notes after them.", "values": {"sites": {"Y1": {"Vzz_1e21_V_per_m2": -3.56, "asymmetry": 0.88}, "Y2": {"Vzz_1e21_V_per_m2": 6.53, "asymmetry": 0.72}, "Y3": {"Vzz_1e21_V_per_m2": 3.79, "asymmetry": 0.93}, "W": {"Vzz_1e21_V_per_m2": -27.5, "asymmetry": 0.34}, "O1": {"Vzz_1e21_V_per_m2": -2.63, "asymmetry": 0.51, "Vzz_axis": "at 78° to its shortest bond (to W)", "isotope": "17O", "quadrupole_coupling_size_MHz": 1.63, "highest_NQR_line_MHz": 0.467}, "O2": {"Vzz_1e21_V_per_m2": -3.13, "asymmetry": 0.35, "Vzz_axis": "at 80° to its shortest bond (to W)", "isotope": "17O", "quadrupole_coupling_size_MHz": 1.93, "highest_NQR_line_MHz": 0.567}, "O3": {"Vzz_1e21_V_per_m2": 3.98, "asymmetry": 0.77, "Vzz_axis": "at 16° to its shortest bond (to W)", "isotope": "17O", "quadrupole_coupling_size_MHz": 2.46, "highest_NQR_line_MHz": 0.677}, "O4": {"Vzz_1e21_V_per_m2": -3.86, "asymmetry": 0.68, "Vzz_axis": "at 88° to its shortest bond (to W)", "isotope": "17O", "quadrupole_coupling_size_MHz": 2.39, "highest_NQR_line_MHz": 0.666}, "O5": {"Vzz_1e21_V_per_m2": 3.65, "asymmetry": 0.91, "Vzz_axis": "at 18° to its shortest bond (to W)", "isotope": "17O", "quadrupole_coupling_size_MHz": 2.26, "highest_NQR_line_MHz": 0.606}, "O6": {"Vzz_1e21_V_per_m2": -3.91, "asymmetry": 0.72, "Vzz_axis": "at 89° to its shortest bond (to W)", "isotope": "17O", "quadrupole_coupling_size_MHz": 2.42, "highest_NQR_line_MHz": 0.671}}}, "structure": {"cell": {"a": 7.621, "b": 5.339, "c": 11.363, "beta": 104.46}, "sites": [["Y", "2e", 0, 0.182, 0.25], ["Y", "2f", 0.5, 0.2374, 0.25], ["Y", "4g", 0.2984, 0.3113, 0.9222], ["W", "4g", 0.221, 0.2469, 0.613], ["O", "4g", 0.0095, 0.1419, 0.8883], ["O", "4g", 0.1346, 0.348, 0.4525], ["O", "4g", 0.2103, 0.4872, 0.2281], ["O", "4g", 0.2848, 0.037, 0.7711], ["O", "4g", 0.3516, 0.0208, 0.0702], ["O", "4g", 0.4369, 0.4627, 0.6036]], "relaxed_in": "r²SCAN", "starting_structure": "a calculated one from the Materials Project"}, "ground_state": {"method": "r²SCAN", "program": "dft", "energy_above_hull_meV_per_atom": 0, "magnetic_order": "none"}, "notes_on_the_results": {"notes": ["By Löwdin's projections, O3's p orbital along the axis of Vzz holds 1.58 electrons, and the two across it 1.70 each on average; O4's p orbital along the axis of Vzz holds 1.71 electrons, and the two across it 1.65 each on average; O6's p orbital along the axis of Vzz holds 1.72 electrons, and the two across it 1.65 each on average. These counts move charge from anions to cations, so they compare only between sites with like neighbours, and to about 0.03 electron. So small an imbalance says little about the gradient.", "Where the asymmetry is near 1, Vzz's sign and axis say little."]}, "run_times": {"this_property": ["r²SCAN single point with electric field gradients (36 atoms, 96 k-points): 15 s on 16 vCPUs (AMD EPYC).", "r²SCAN single point (36 atoms, 96 k-points): 36 s on 16 vCPUs (Intel Xeon).", "Together these used 14 vCPU-minutes."]}}